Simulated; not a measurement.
{"material": "amorphous As₃₅In₁₇Se₄₈", "family": "selector and phase-change alloys", "design": {"base": "Se", "second": "As", "second_percent": 35, "third": "In", "third_percent": 17, "fourth": null, "fourth_percent": 0}, "nominal_atomic_percent": {"As": 35.0, "In": 17.0, "Se": 48.0}, "method": "A learned potential (a NEP) cooled 6 melts of about 100 atoms (starting temperature 1200 K) at 0.7 K/ps, under 0.3 GPa, and another, PET-MAD, annealed them. r²SCAN+rVV10 then relaxed each glass's atoms and volume at 0 K. The melts were cooled under a load, which was chosen to bring six trial glasses near their measured densities. So fast a quench leaves more disorder than a real glass has, and the composition may really crystallise or unmix. VASP then calculated the cells in r²SCAN+rVV10 at one k-point, without spin. A cell counts as relaxed if no force is over 0.15 eV/Å. A learned potential proposes how the ions follow a strain or a field, and directions in which it slides are pinned. That can leave one cell's modulus a fifth too high. The moduli are Voigt's averages, an upper bound. Neighbours are counted within 0.4 Å of the sum of their covalent radii but not across four-membered rings, and their means are over the atoms. The mean bond length averages each kind of bond's median. The formation energy is from the elements' crystals and molecules, whose runs had their own cutoff and k-meshes, with no correction. The electrons' responses are plain r²SCAN's. The spectrum is of independent electrons on a finer mesh, with the empty bands raised by HSE06's shift. Tauc's line is fitted where α is 100,000 to 400,000 per cm. The index is at 1550 nm, from that spectrum alone. The index leaves out the defects' absorption, below the Tauc gap or under 0.25 eV in r²SCAN. A nearly gapless cell's index can be a fifth from the others'.", "check_against_measurements": {"summary": "Against measurements on chalcogenide films and glasses, this method's mean error, and its root-mean-square error in a change, were: density 3% low and 4% (32 cases, and 1 with no value); Young's modulus 14% low and 20% (32 cases); index 7% high and 11% (18 cases); dielectric constant κ 4% high and 24% (8 cases, and 2 with no value); Tauc gap 22% low and 29% (27 cases). Over amorphous materials of all sorts, they were 1% high and 2% for 50 bond lengths, and 1% high and 13% for 53 coordination numbers. Between like materials the Tauc gap did no better than predicting no change. There were too few cases to judge dielectric constant κ. No formation energy or thermal conductivity was compared.", "properties": {"density": {"bar": "met", "least_change_taken_as_resolved": "10%"}, "Young's modulus": {"bar": "missed, with an error in a change of 20%, against a bar of 13% and 44% for predicting no change", "least_change_taken_as_resolved": "22%"}, "refractive index": {"bar": "missed, with an error in a change of 11%, against a bar of 3.5% and 22% for predicting no change", "least_change_taken_as_resolved": "13%"}, "mean bond length": {"bar": "missed, with an error in a change of 2.7% among films, against a bar of 2% and 22% for predicting no change", "least_change_taken_as_resolved": "4%"}, "mean coordination number": {"bar": "missed, with an error in a change of 13% (15% among films), against a bar of 10% and 69% for predicting no change", "least_change_taken_as_resolved": "17%"}}, "failed": {"Tauc gap, between like materials": "an error in a change of 29%, against a bar of 9% and 24% for predicting no change"}}, "remarks": ["Tauc's line is fitted to the cells' mean r²SCAN spectrum of independent electrons, raised by that much, where α is 100,000 to 400,000 cm⁻¹."], "density_g_per_cm3": {"mean": 5.002, "standard_error": 0.018, "cells": 6}, "youngs_modulus_gpa": {"mean": 25.415, "standard_error": 0.707, "cells": 6}, "refractive_index": {"mean": 3.078, "standard_error": 0.028, "cells": 4}, "static_dielectric_constant": {"mean": 15.908, "standard_error": 0.575, "cells": 4}, "tauc_gap_ev": {"mean": 1.285, "standard_error": 0.02, "cells": 4}, "mean_coordination": {"mean": 3.073, "standard_error": 0.036, "cells": 6}, "mean_bond_length_angstrom": {"mean": 2.579, "standard_error": 0.009, "cells": 6}, "formation_energy_ev_per_atom": {"mean": -0.224, "standard_error": 0.003, "cells": 6}, "reuss_lower_bound_on_youngs_modulus_gpa": 23.289, "neighbours": {"As": {"As": {"number": 1.686, "median_distance_angstrom": 2.504}, "In": {"number": 0.081, "median_distance_angstrom": 2.734}, "Se": {"number": 1.305, "median_distance_angstrom": 2.423}}, "In": {"As": {"number": 0.167, "median_distance_angstrom": 2.734}, "Se": {"number": 4.441, "median_distance_angstrom": 2.697}}, "Se": {"As": {"number": 0.951, "median_distance_angstrom": 2.423}, "In": {"number": 1.573, "median_distance_angstrom": 2.697}}}, "spectrum": {"note": "Near and below the gap it includes the defect states that so fast a quench leaves.", "photon_energy_ev": [0.3, 0.8, 1.3, 1.8, 2.3, 2.8, 3.3, 3.8, 4.3], "epsilon_2": [0.0, 0.212, 0.516, 2.449, 5.391, 7.901, 9.605, 10.863, 11.055]}, "notes_on_the_results": {"remarks": ["HSE06's highest filled and lowest empty levels at Γ, which may be a defect's, lie 1.54, 1.37, 1.30, 0.78 eV apart in the cells. It puts the six levels on each side of the gap 0.43 eV further apart, on average, than r²SCAN does.", "The cells' own indices are 3.038, 3.138, 3.111, 3.024, and those cells' mean density is 4.991 g/cm³."]}, "run_times": ["melt and quench on a learned NEP in LAMMPS, and an anneal on PET-MAD-S 1.6, 6 runs (100 atoms): 1,177 to 1,246 s each on 4 vCPUs (AMD EPYC).", "r²SCAN+rVV10 relaxation in VASP, 6 runs (100 atoms): 423 to 2,032 s each on 16 vCPUs (AMD EPYC, Intel Xeon).", "r²SCAN response to a field in VASP, 4 runs (100 atoms): 1,697 to 2,156 s each on 16 vCPUs (AMD EPYC, Intel Xeon).", "r²SCAN+rVV10 force constants in VASP, 4 runs (100 atoms): 422 to 799 s each on 16 vCPUs (AMD EPYC, Intel Xeon).", "r²SCAN+rVV10 elastic constants in VASP, 6 runs (100 atoms): 598 to 829 s each on 16 vCPUs (AMD EPYC, Intel Xeon).", "HSE06 levels in VASP, 4 runs (100 atoms): 183 to 218 s each on 16 vCPUs (AMD EPYC, Intel Xeon).", "r²SCAN optical spectrum in VASP, 4 runs (100 atoms): 402 to 527 s each on 16 vCPUs (AMD EPYC, Intel Xeon)."]}